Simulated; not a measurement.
{"material": "amorphous SiO₂/largely crystalline HfO₂ with an oxide layer of Sc, at 10.9×10¹⁴ cations/cm²", "family": "thinner and thicker dipole layers between amorphous silica and largely crystalline hafnia", "design": {"dopant": "Sc", "codopant": null, "share": 50, "cations": 12}, "added_cations_1e14_per_cm2": {"Sc": 10.88}, "method": "Learned potentials made this structure. NEP89 quenched the two films, and PET-MAD relaxed them, and then, with every mass set to 25 u, melted the middle of the stack at 5000 K, held it at 3200 K for 4.5 ps, cooled it to 1400 K in 9 ps and then to 100 K, and relaxed it. r²SCAN at 500 eV (PAW, Γ point, dipole correction) then relaxed it for up to 12 steps, towards 0.12 eV/Å. Atoms tagged 0 stayed where the potentials put them, and those tagged 2 moved as one body. The undoped stacks' and crystalline oxides' values were calculated beforehand in the DFT code, with the same PAW files. A threshold shift is the vacuum step of a blank, which is the same stack with a layer of HfO₂, less this stack's. The blank's layer has as many cations as this one. What HSE06 adds to the blank is taken from a blank with eight. No cell was tested for whether bonds still join the silica to the hafnia.", "check_against_measurements": "At this dose the method failed its check. With La, Al and Y, mean shifts from the blank were 0.37 V off, where predicting no shift gives 0.29, though the three came out in the measured order. From the stack with no layer, which wasn't the check's zero, they were 0.20 V off. The measured values were interpolated or scaled from other doses, and the other elements and quantities are unchecked at this one. Measured with Sc alone, in other stacks: −0.05 V for a whole film of its oxide, with fixed charge taken out (Adachi et al., ECS Transactions 11(4), 157, 2007).", "limits": "There is no silicon channel, gate metal or fixed charge, and the layer was put at the interface by hand. The potentials have no explicit long-range electrostatics. PET-MAD's energies favour large dipoles more than r²SCAN's do, so it probably exaggerates differences between layers. The slab's free faces can set its gap. The melt's height is fixed by an assumed volume for each oxide, which the added thickness mostly repeats.", "note": "This is one small glass. Its step scatters from glass to glass by 0.6 to 1.2 V, depending on the layer, so only the mean of many is a prediction. A state's shares are as the DFT code divides it among the atoms, and another division would give other shares.", "zero_of_the_shifts": "The blank only adds HfO₂ to HfO₂, which should shift nothing, yet its vacuum step lies 0.41 ± 0.05 V from that of the stack with no layer, for an unknown cause. So the zero of these shifts is unsure by about that much, and those from the blank were mostly more negative than the measured ones. This layer's mean shift is negative from the blank and positive from the stack with no layer, so the calculation doesn't show which way it moves a threshold.", "threshold_shift_of_all_cells_V": {"mean": -0.152, "standard_error": 0.078, "cells": 127, "mean_from_the_stack_with_no_layer": 0.263}, "r2SCAN": {"vacuum_step_hafnia_less_silica_eV": -1.811, "slab_gap_eV": 4.265, "highest_filled_state_shares": {"O": 0.94, "Si": 0.0, "Hf": 0.03, "Sc": 0.03}, "lowest_empty_state_shares": {"O": 0.38, "Si": 0.0, "Hf": 0.61, "Sc": 0.0}, "threshold_shift_V": 0.714, "largest_force_left_eV_per_angstrom": 0.074, "dopants": {"Sc": {"effective_coordination_number": 4.72, "oxygen_bond_angstrom": 2.064, "share_of_its_oxygens_on_Si": 0.47, "share_of_its_oxygens_on_Hf": 0.5}}, "Si_O_Si_bridges": 40, "oxygens_on_one_Si": 16, "O_O_bonds": 0}, "structure_from_the_learned_potentials": {"cell_angstrom": [10.5, 10.5, 30.0], "elements": "O O Si O Si Si Si O O O O Si O O O O O O O Si O Si O Si O Si Si O O Si O Si O O O O O Si O O Si O Si Si O O Si O O O O Si Si O O O Si O Si O O O O O O O O Si O Si Si O O O O O Hf O O Hf Hf Hf O O Hf O O O O O Hf O O Hf Hf Hf Hf O O O O O Hf O Hf O O O Hf O O O O O O O Hf Hf Hf Hf Hf O Hf Hf O O O O O O Hf O O Hf O O O Hf O O Hf O O O O O Sc O Sc O Sc O Sc Sc Sc O O O O Sc O Sc Sc O Sc O Sc O O Sc O O O O", "tags": "101011100100100101101010100100100100001110111010000001001110011101100010112121111111211222211212121111211221211222221111112121111111211112211111111111111111111111111111111111", "positions_angstrom": [[3.49, 1.439, 9.982], [4.858, 1.587, 7.545], [4.977, 6.842, 9.389], [4.294, 5.002, 6.623], [0.659, 6.739, 11.2], [3.045, 2.024, 11.462], [2.558, 7.326, 13.284], [9.667, 4.363, 6.028], [8.791, 8.791, 8.171], [3.868, 1.342, 12.674], [9.619, 6.216, 7.691], [8.195, 3.984, 6.648], [4.283, 5.84, 10.425], [8.882, 0.385, 5.076], [7.023, 5.058, 6.292], [1.654, 5.513, 10.796], [2.601, 3.229, 5.812], [5.679, 7.561, 12.767], [1.429, 1.944, 11.65], [2.325, 1.642, 5.912], [1.653, 7.767, 11.982], [7.65, 1.052, 5.922], [3.459, 8.465, 13.915], [9.894, 7.629, 8.427], [7.954, 7.443, 11.531], [5.708, 5.776, 6.88], [1.197, 8.036, 6.152], [0.589, 1.438, 17.018], [0.794, 8.129, 7.749], [0.125, 5.529, 6.597], [5.776, 8.013, 10.142], [8.999, 10.402, 8.177], [2.305, 1.253, 7.516], [3.397, 5.938, 12.823], [0.942, 1.291, 5.17], [7.701, 0.554, 7.474], [5.988, 5.991, 8.468], [3.509, 1.893, 8.422], [9.992, 3.426, 12.993], [9.455, 1.051, 12.194], [3.146, 5.181, 11.343], [0.524, 9.231, 5.299], [8.454, 5.934, 11.854], [6.53, 8.2, 11.559], [7.477, 1.016, 14.106], [8.339, 3.732, 8.245], [1.124, 2.105, 15.601], [3.242, 3.494, 8.432], [4.696, 9.592, 6.988], [5.389, 7.23, 6.218], [7.774, 2.646, 5.869], [4.857, 0.524, 6.287], [4.173, 8.086, 6.896], [9.884, 3.024, 10.383], [3.883, 7.493, 8.39], [3.593, 0.827, 5.303], [8.416, 3.565, 9.875], [5.887, 6.026, 15.536], [10.373, 2.367, 11.812], [1.544, 5.079, 7.257], [6.196, 0.616, 5.389], [2.617, 2.695, 18.963], [7.315, 2.574, 10.532], [10.315, 7.369, 9.987], [0.556, 6.672, 5.531], [9.011, 0.288, 9.705], [10.046, 6.122, 12.253], [10.387, 0.167, 5.656], [2.803, 8.039, 6.035], [2.924, 4.26, 7.027], [0.36, 7.647, 15.137], [10.269, 0.291, 7.267], [5.021, 2.752, 21.576], [8.453, 1.043, 22.069], [6.107, 4.535, 23.1], [7.614, 3.058, 20.57], [1.832, 6.282, 24.077], [5.02, 6.332, 21.659], [1.27, 6.377, 18.527], [1.153, 6.568, 20.549], [5.433, 5.99, 19.382], [2.629, 7.83, 17.964], [4.753, 1.203, 17.862], [8.446, 8.013, 22.077], [9.518, 1.033, 23.855], [7.432, 9.759, 20.409], [0.928, 1.064, 21.099], [6.106, 1.035, 23.107], [8.304, 2.783, 24.201], [3.162, 8.033, 24.038], [6.995, 6.288, 22.482], [4.177, 6.613, 17.674], [4.783, 0.409, 15.233], [1.833, 9.779, 24.08], [4.088, 8.033, 22.219], [6.996, 2.784, 22.482], [1.312, 2.818, 20.384], [8.302, 6.277, 24.197], [2.792, 7.953, 20.054], [6.365, 8.919, 15.241], [2.66, 9.701, 22.227], [9.606, 6.526, 19.907], [9.519, 4.533, 23.842], [1.054, 8.263, 16.5], [6.873, 0.588, 16.165], [3.158, 1.031, 24.028], [0.081, 2.775, 23.138], [0.514, 4.637, 20.796], [6.996, 9.785, 22.485], [8.547, 4.646, 22.176], [2.542, 6.307, 22.165], [8.301, 9.779, 24.208], [0.08, 6.281, 23.141], [0.08, 9.779, 23.15], [6.105, 8.035, 23.109], [0.793, 4.528, 24.915], [4.125, 4.53, 22.204], [4.128, 0.976, 22.208], [5.372, 9.99, 19.268], [8.943, 4.561, 20.142], [4.622, 2.696, 19.319], [3.582, 0.563, 20.22], [9.518, 8.033, 23.85], [9.032, 8.538, 20.034], [3.16, 4.535, 24.027], [6.626, 9.673, 17.696], [1.842, 9.853, 18.288], [5.099, 9.73, 21.624], [7.162, 5.779, 20.472], [9.8, 10.36, 19.38], [5.807, 7.837, 16.867], [5.471, 8.006, 19.525], [0.792, 1.033, 24.924], [8.214, 1.257, 19.785], [0.412, 8.446, 20.848], [9.224, 8.291, 18.034], [9.902, 2.722, 19.433], [1.831, 2.78, 24.075], [0.791, 8.028, 24.922], [6.149, 1.258, 19.886], [1.69, 9.992, 20.306], [5.713, 4.078, 18.349], [9.834, 6.47, 15.658], [2.606, 2.884, 22.137], [5.507, 3.739, 13.544], [0.554, 1.183, 14.435], [10.286, 9.969, 17.392], [1.488, 6.724, 14.368], [9.452, 0.095, 14.106], [6.59, 9.776, 11.934], [7.33, 3.023, 14.053], [7.76, 5.281, 13.178], [7.802, 0.762, 11.102], [9.541, 2.897, 17.293], [5.681, 5.724, 13.655], [8.865, 4.687, 18.035], [6.893, 6.452, 17.836], [3.382, 3.626, 11.502], [3.976, 4.634, 20.161], [9.838, 6.477, 17.727], [8.434, 3.887, 15.541], [3.331, 0.454, 16.86], [6.842, 4.65, 16.785], [8.868, 10.485, 16.045], [9.914, 4.749, 14.437], [2.755, 2.11, 15.619], [4.422, 2.227, 14.432], [4.134, 9.131, 17.366], [8.241, 5.064, 10.519], [5.196, 9.476, 13.772], [6.202, 2.594, 15.736], [7.992, 1.707, 17.786], [10.206, 8.756, 14.218], [0.51, 3.614, 15.734]]}, "structure_after_r2SCAN": {"cell_angstrom": [10.5, 10.5, 30.0], "elements": "O O Si O Si Si Si O O O O Si O O O O O O O Si O Si O Si O Si Si O O Si O Si O O O O O Si O O Si O Si Si O O Si O O O O Si Si O O O Si O Si O O O O O O O O Si O Si Si O O O O O Hf O O Hf Hf Hf O O Hf O O O O O Hf O O Hf Hf Hf Hf O O O O O Hf O Hf O O O Hf O O O O O O O Hf Hf Hf Hf Hf O Hf Hf O O O O O O Hf O O Hf O O O Hf O O Hf O O O O O Sc O Sc O Sc O Sc Sc Sc O O O O Sc O Sc Sc O Sc O Sc O O Sc O O O O", "tags": "101011100100100101101010100100100100001110111010000001001110011101100010112121111111211222211212121111211221211222221111112121111111211112211111111111111111111111111111111111", "positions_angstrom": [[3.511, 1.488, 9.991], [4.858, 1.587, 7.545], [5.012, 6.895, 9.374], [4.294, 5.002, 6.623], [0.699, 6.871, 11.185], [3.071, 2.135, 11.44], [2.564, 7.559, 13.222], [9.667, 4.363, 6.028], [8.791, 8.791, 8.171], [3.925, 1.442, 12.63], [9.619, 6.216, 7.691], [8.195, 3.984, 6.648], [4.35, 5.949, 10.49], [8.882, 0.385, 5.076], [7.023, 5.058, 6.292], [1.68, 5.619, 10.828], [2.601, 3.229, 5.812], [5.62, 7.859, 12.637], [1.462, 2.098, 11.618], [2.325, 1.642, 5.912], [1.698, 7.942, 11.883], [7.65, 1.052, 5.922], [3.439, 8.736, 13.814], [9.894, 7.629, 8.427], [7.95, 7.689, 11.453], [5.708, 5.776, 6.88], [1.197, 8.036, 6.152], [0.484, 1.833, 16.912], [0.794, 8.129, 7.749], [0.125, 5.529, 6.597], [5.812, 8.126, 10.017], [8.999, 10.402, 8.177], [2.305, 1.253, 7.516], [3.389, 6.132, 12.829], [0.942, 1.291, 5.17], [7.701, 0.554, 7.474], [5.988, 5.991, 8.468], [3.509, 1.893, 8.422], [10.015, 3.665, 12.888], [9.495, 1.27, 12.098], [3.176, 5.307, 11.375], [0.524, 9.231, 5.299], [8.467, 6.184, 11.746], [6.513, 8.434, 11.437], [7.419, 1.314, 13.888], [8.339, 3.732, 8.245], [1.054, 2.466, 15.497], [3.242, 3.494, 8.432], [4.696, 9.592, 6.988], [5.389, 7.23, 6.218], [7.774, 2.646, 5.869], [4.857, 0.524, 6.287], [4.173, 8.086, 6.896], [9.956, 3.202, 10.298], [3.883, 7.493, 8.39], [3.593, 0.827, 5.303], [8.475, 3.754, 9.866], [5.828, 6.377, 15.368], [10.417, 2.577, 11.748], [1.544, 5.079, 7.257], [6.196, 0.616, 5.389], [2.475, 3.128, 18.825], [7.38, 2.845, 10.635], [10.324, 7.435, 9.977], [0.556, 6.672, 5.531], [8.972, 0.36, 9.686], [10.044, 6.344, 12.248], [10.387, 0.167, 5.656], [2.803, 8.039, 6.035], [2.924, 4.26, 7.027], [0.298, 7.962, 14.975], [10.269, 0.291, 7.267], [4.874, 3.169, 21.376], [8.305, 1.454, 21.867], [5.959, 4.953, 22.898], [7.469, 3.474, 20.376], [1.684, 6.7, 23.875], [4.874, 6.742, 21.487], [1.139, 6.773, 18.358], [1.001, 6.972, 20.374], [5.292, 6.406, 19.189], [2.52, 8.211, 17.809], [4.596, 1.579, 17.717], [8.304, 8.428, 21.875], [9.37, 1.451, 23.653], [7.287, 10.158, 20.208], [0.789, 1.469, 20.932], [5.958, 1.453, 22.906], [8.156, 3.201, 24.0], [3.014, 8.451, 23.836], [6.847, 6.706, 22.28], [4.062, 6.991, 17.491], [4.703, 0.743, 15.115], [1.685, 10.197, 23.879], [3.938, 8.45, 21.998], [6.848, 3.202, 22.28], [1.151, 3.225, 20.21], [8.154, 6.695, 23.995], [2.648, 8.35, 19.896], [6.29, 9.307, 15.031], [2.508, 10.116, 22.034], [9.46, 6.93, 19.715], [9.371, 4.951, 23.64], [0.945, 8.632, 16.33], [6.801, 0.901, 15.965], [3.01, 1.449, 23.826], [-0.067, 3.193, 22.937], [0.355, 5.046, 20.622], [6.848, 10.203, 22.283], [8.398, 5.058, 21.979], [2.395, 6.708, 21.97], [8.153, 10.197, 24.006], [-0.068, 6.699, 22.939], [-0.068, 10.197, 22.948], [5.957, 8.453, 22.907], [0.645, 4.946, 24.713], [3.982, 4.948, 22.012], [3.978, 1.397, 22.014], [5.252, 10.392, 19.09], [8.799, 4.972, 19.952], [4.483, 3.102, 19.13], [3.44, 0.969, 20.043], [9.37, 8.451, 23.649], [8.896, 8.942, 19.838], [3.012, 4.953, 23.825], [6.493, 10.028, 17.517], [1.741, 10.232, 18.108], [4.954, 10.154, 21.444], [7.025, 6.199, 20.284], [9.68, 10.759, 19.209], [5.684, 8.215, 16.634], [5.27, 8.411, 19.408], [0.644, 1.451, 24.722], [8.08, 1.667, 19.592], [0.268, 8.85, 20.667], [9.127, 8.689, 17.85], [9.749, 3.126, 19.251], [1.684, 3.198, 23.873], [0.643, 8.446, 24.72], [6.02, 1.666, 19.709], [1.547, 10.403, 20.129], [5.591, 4.474, 18.153], [9.752, 6.799, 15.484], [2.459, 3.305, 21.943], [5.453, 4.052, 13.388], [0.513, 1.473, 14.376], [10.207, 10.349, 17.234], [1.472, 7.016, 14.306], [9.426, 0.376, 13.976], [6.536, 10.018, 11.754], [7.271, 3.328, 13.851], [7.729, 5.522, 13.036], [7.808, 0.981, 11.07], [9.42, 3.274, 17.102], [5.637, 6.029, 13.498], [8.72, 5.081, 17.842], [6.77, 6.881, 17.669], [3.403, 3.745, 11.536], [3.856, 5.058, 19.967], [9.715, 6.869, 17.549], [8.345, 4.198, 15.374], [3.235, 0.795, 16.67], [6.771, 5.034, 16.634], [8.791, 10.805, 15.881], [9.838, 5.054, 14.278], [2.683, 2.489, 15.491], [4.386, 2.576, 14.338], [4.021, 9.483, 17.158], [8.344, 5.299, 10.408], [5.085, 9.876, 13.556], [6.126, 2.888, 15.544], [7.884, 2.066, 17.591], [10.168, 9.033, 13.999], [0.431, 3.971, 15.596]]}, "run_times": ["melt and quench of 2 cells with the learned potential PET-MAD, 64 runs (174 atoms): 2,165 to 7,647 s each on 4 vCPUs (AMD EPYC, Intel Xeon).", "r²SCAN relaxation, 128 runs (174 atoms): 92 to 1,336 s each on 16 vCPUs (AMD EPYC, Intel Xeon).", "HSE06 single point, 4 runs (174 atoms): 486 to 856 s each on 16 vCPUs (AMD EPYC, Intel Xeon)."]}